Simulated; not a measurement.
{"formula": "Ag2WSe4", "space_group": "I-42m", "property": "infrared spectrum", "method": {"name": "r²SCAN+rVV10, from the harmonic vibrations at Γ and the Born charges, with the response to a field in r²SCAN", "program": "dft", "known_error": "In our tests of r²SCAN on 200 measured infrared and Raman lines of 41 crystals, half of the frequencies were within 1.6% and nine in ten within 7%, soft ones worst, but no intensity was compared with a measurement."}, "notes": ["By symmetry, the optical modes are 2A1 + B1, seen in Raman spectra alone; 3B2 + 5E, seen in both Raman and infrared spectra; and 2A2, seen in neither.", "Only a few kinds of bond are examined in naming a mode's motion, so it may also stretch others.", "The lines are at their harmonic, transverse frequencies. Stability away from Γ wasn't calculated. Intensities are areas, averaged over directions and for a mole of the formula as it's written. A relative one has the largest as 100, and is null where symmetry forbids the line. Brackets give the direction of the field that is absorbed. Only the main shares of the kinetic energy are given.", "The values leave out spin–orbit coupling.", "The remaining notes are on the crystal's structure and ground state.", "r²SCAN+rVV10 puts Cu's and Ag's filled d levels too high, so such a compound's gap is typically 0.6 to 1.1 eV too narrow, and can close."], "structure": {"cell": {"a": 5.991, "c": 10.372}, "sites": [["Ag", "4c", 0, 0.5, 0], ["W", "2a", 0, 0, 0], ["Se", "8i", 0.218, 0.218, 0.1437]], "relaxed_in": "r²SCAN+rVV10", "starting_structure": "a calculated one, made by putting other elements into a structure from the Materials Project or the Crystallography Open Database and relaxing it with the learned potential PET-OMat"}, "values": {"infrared_active_lines": 8, "strongest_line_cm-1": 279, "its_intensity_km_per_mol": 208, "total_intensity_km_per_mol": 308, "highest_polar_longitudinal_frequency_cm-1": 294, "lines": [{"frequency_cm-1": 42, "symmetry": "E (⊥ c)", "relative_intensity": 0, "raman_active": true, "kinetic_energy": "Ag 53%, Se 43%"}, {"frequency_cm-1": 46, "symmetry": "A2", "relative_intensity": null, "raman_active": false, "kinetic_energy": "Ag 71%, Se 29%"}, {"frequency_cm-1": 90, "symmetry": "B2 (∥ c)", "relative_intensity": 1, "raman_active": true, "kinetic_energy": "W 35%, Se 32%, Ag 32%"}, {"frequency_cm-1": 114, "symmetry": "E (⊥ c)", "relative_intensity": 4, "raman_active": true, "kinetic_energy": "Ag 57%, Se 27%, W 16%"}, {"frequency_cm-1": 130, "symmetry": "E (⊥ c)", "relative_intensity": 1, "raman_active": true, "kinetic_energy": "Se 58%, Ag 32%"}, {"frequency_cm-1": 133, "symmetry": "A1", "relative_intensity": null, "raman_active": true, "kinetic_energy": "Se 100%"}, {"frequency_cm-1": 140, "symmetry": "B2 (∥ c)", "relative_intensity": 0, "raman_active": true, "kinetic_energy": "Se 64%, Ag 36%"}, {"frequency_cm-1": 165, "symmetry": "A2", "relative_intensity": null, "raman_active": false, "kinetic_energy": "Se 71%, Ag 29%"}, {"frequency_cm-1": 172, "symmetry": "B1", "relative_intensity": null, "raman_active": true, "kinetic_energy": "Se 100%"}, {"frequency_cm-1": 181, "symmetry": "E (⊥ c)", "relative_intensity": 2, "raman_active": true, "kinetic_energy": "Se 68%, Ag 24%"}, {"frequency_cm-1": 264, "symmetry": "A1", "relative_intensity": null, "raman_active": true, "kinetic_energy": "Se 100%", "motion": "stretches W–Se"}, {"frequency_cm-1": 279, "symmetry": "E (⊥ c)", "relative_intensity": 100, "raman_active": true, "kinetic_energy": "Se 60%, W 37%", "motion": "stretches W–Se"}, {"frequency_cm-1": 288, "symmetry": "B2 (∥ c)", "relative_intensity": 39, "raman_active": true, "kinetic_energy": "Se 60%, W 39%", "motion": "stretches W–Se"}]}, "ground_state": {"method": "r²SCAN+rVV10", "program": "dft", "energy_above_hull_meV_per_atom": 94, "magnetic_order": "none"}, "notes_on_the_results": {"notes": ["The Born charges, as means over directions and each element's atoms, are 0.37 for Ag, 2.25 for W and −0.75 for Se. A line's dipole needn't follow from the mean Born charges, since their principal values run from −2.05 to 0.11 for Se."]}, "run_times": {"this_property": ["r²SCAN+rVV10 finite-difference Γ-point phonons with their ground state (7 atoms, 147 k-points): 2.2 min on 4 vCPUs (Intel Xeon 6975P-C).", "r²SCAN DFPT permittivity and Born charges with their ground state (7 atoms, 147 k-points, further k-points of its own for the field's response): 38 s on 4 vCPUs (Intel Xeon Platinum 8488C).", "Together these used 12 vCPU-minutes."]}}